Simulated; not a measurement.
{"formula": "NaLiGaBr3", "space_group": "P2_1/m", "property": "effective masses", "method": {"name": "r²SCAN+rVV10 without spin–orbit coupling or phonons, as the bare bands' conductivity masses, averaged over each edge's carriers at 300 K", "program": "The DFT code and BoltzTraP2 26.3.1", "known_error": "In our tests against HSE06 with spin–orbit coupling, r²SCAN's mean masses were 8% off for the electrons of 12 semiconductors and 13% off for the holes of nine, which were mostly too light."}, "notes": ["A carrier's mass is the harmonic mean over directions.", "The distance to the next band is the least at one k-point, among the states within 0.1 eV of the edge.", "Coordinates of k are in the reciprocal axes of the conventional cell.", "The remaining notes are on the crystal's structure and ground state.", "The gap of a halide in r²SCAN+rVV10 is typically 25 to 35% too narrow, by our tests."], "values": {"electron_mass_mₑ": 0.68, "electron_masses_by_direction_mₑ": {"along b": 0.42, "at 2° from [101]": 0.59, "at 3° from [10−1]": 3.1}, "electron_density_of_states_mass_mₑ": 0.92, "effective_density_of_conduction_states_at_300_K_per_cm3": 2.2e+19, "conduction_bottom_at": "zone-boundary point k = (0.5, 0, −0.5)", "distance_to_the_next_conduction_band_eV": 0.49, "hole_mass_mₑ": 2.4, "hole_masses_by_direction_mₑ": {"at 3° from a": 1.4, "along b": 2.2, "at 3° from the normal to the ab plane": 11}, "hole_density_of_states_mass_mₑ": 3.8, "effective_density_of_valence_states_at_300_K_per_cm3": 1.8e+20, "valence_top_at": "near k = (0.5, 0.14, −0.5)", "distance_to_the_next_valence_band_eV": 0.03}, "structure": {"cell": {"a": 8.544, "b": 4.254, "c": 9.279, "beta": 101.81}, "sites": [["Na", "2e", 0.1562, 0.25, 0.1489], ["Li", "2e", 0.5884, 0.25, 0.6052], ["Ga", "2e", 0.6914, 0.25, 0.2018], ["Br", "2e", 0.0746, 0.25, 0.8288], ["Br", "2e", 0.2987, 0.25, 0.4718], ["Br", "2e", 0.6129, 0.25, 0.8774]], "relaxed_in": "r²SCAN+rVV10", "starting_structure": "a calculated one from the Alexandria database"}, "ground_state": {"method": "r²SCAN+rVV10", "program": "dft", "energy_above_hull_meV_per_atom": 107, "magnetic_order": "none"}, "run_times": {"this_property": ["r²SCAN+rVV10 single point with band energies, 6 runs (12 atoms, 36 k-points): from 6 s (bands at 65 k-points) to 19 s (bands at 320 k-points) on 16 vCPUs, summing to 65 s.", "r²SCAN+rVV10 single point with band energies (12 atoms, 36 k-points, bands at 1 k-point): 8 s on 4 vCPUs (Intel Xeon).", "BoltzTraP2, band interpolation and Boltzmann transport (12 atoms, 4 bands, 638 irreducible k-points): 31 s on 4 vCPUs (Intel Xeon).", "Together these used 20 vCPU-minutes."]}}